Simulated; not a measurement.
{"material": "Pm-3m LuPd(110) on C2/m TaSb₂(20-1)", "family": "joints between two conductors", "design": {"substrate": "TaSb2", "film": "LuPd", "fit": 1}, "method": "One abrupt interface between two stoichiometric slabs in vacuum, at 0 K, with the film strained to the substrate. Indices are on the axes of each space group's standard setting. Each crystal was relaxed beforehand in r²SCAN+rVV10 in VASP. The learned potential PET-MAD ranked its faces and endings, and with D3 chose the arrangement, and but for magnetic metals and some other magnets set the film's thinning and inner displacements and each slab's far face, which DFT holds as they are. r²SCAN+rVV10 in our DFT code (PAW, 480 eV, dipole correction) relaxed up to 6 Å on each side of the interface, and the same atoms of each slab alone, for up to three pairs of endings. The values are those of the pair with the highest work of separation less the cost of its two cuts, which is the potential's less what the bare slabs gain in DFT.", "check_against_measurements": {"summary": "The works were compared with published values for 30 pairs. The 6 pairs of solid elements, whose values rest on estimated surface energies, were 0.27 J/m² off (root mean square), but the 24 of a metal on a carbide, nitride or boride, mostly measured as liquid drops and then raised by 28% (the median by which the solid metals' calculated surface energies exceed their liquids' measured surface tensions), were 1.3 J/m² too high on average, and their differences hardly beat predicting none (1.15 against 1.26 J/m²). The work functions of 41 faces, nearly all of elements, were 0.31 eV off, and 0.11 eV too low on average. Works between other compounds, and the distance, are unchecked. About a fifth of the library was added after this comparison: most of its magnets, ordered alloys and semimetals, every crystal of over 24 atoms, and those with Pr, Nd or a noble gas.", "properties": {"work of separation": {"bar": "missed, with an error in a change of 1.18 J/m², against a bar of 0.45 and 1.44 for predicting no change", "least_change_taken_as_resolved": "1.45 J/m²"}, "contact potential": {"bar": "missed, with an error in a change of 0.41 eV, against a bar of 0.30 and 0.82 for predicting no change", "least_change_taken_as_resolved": "0.45 eV"}}}, "known_limit": "Where our DFT code holds a lanthanide's 4f shell in the core, it uses pslibrary's PAW files with an added f projector. That projector was set by agreement with VASP, so a repeat in VASP isn't wholly independent.", "warnings": ["The 4f electrons of Lu are held in the core, as for a trivalent atom, by pslibrary's PAW files with an added f projector that was set by agreement with VASP.", "Nothing tests how far the two crystals would react in time, or whether this interface could be grown. Other faces, endings or oxygen contents can give very different values."], "caution": "Some of these results are doubtful; see the notes after them.", "substrate": {"formula": "TaSb2", "space_group": "C2/m", "lattice_lengths_A": [10.245, 3.672, 8.328], "face": "(20-1)", "cells_in_the_ending": 1, "outer_planes_before_relaxing": "Sb, Sb at 0.3 Å, Ta at 1.0 Å, Ta at 2.1 Å", "on_the_relaxed_bare_face": "each element's outermost atom lies at a depth of 0.0 Å for Sb and 1.1 Å for Ta", "bare_work_function_eV": 4.89}, "film": {"formula": "LuPd", "space_group": "Pm-3m", "lattice_lengths_A": [3.395, 3.395, 3.395], "face": "(110)", "cells_in_the_ending": 1, "outer_planes_before_relaxing": "LuPd, LuPd at 2.4 Å", "on_the_relaxed_bare_face": "each element's outermost atom lies at a depth of 0.0 Å for Lu and 0.3 Å for Pd", "note": "The lattice lengths are the unstrained crystal's, and the bare levels the strained film's.", "bare_work_function_eV": 3.49}, "fit": "8 cells of LuPd(110) on 5 of TaSb₂(20-1), with [1-11] along [152], in 132.8 Å² and 170 atoms; the film is strained by +4.8% and −2.9% in the plane and −0.9% along its normal", "values": {"work_of_separation_J_per_m2": 2.12, "shortest_distance_across_A": 2.69, "contact_potential_eV": -1.4}, "standard_errors": {}, "definitions": {"work_of_separation_J_per_m2": "The energy to part the interface into two relaxed slabs, with the film still strained.", "shortest_distance_across_A": "The shortest distance between an atom of the substrate and one of the film.", "contact_potential_eV": "The film's work function less the substrate's, on the bare faces that join."}, "search": ["the learned potential PET-MAD, with D3's dispersion, relaxed 32 placings, and has a work of separation of 2.40 J/m² for this one", "TaSb₂ ends, before relaxing and in one cell of its face, in Sb, Sb at 0.3 Å, Ta at 1.0 Å, Ta at 2.1 Å", "LuPd ends, before relaxing and in one cell of its face, in LuPd, LuPd at 2.4 Å"], "other_endings": [], "bonding": "shortest distance across 2.69 Å (Pd–Sb, the film's atom first); contacts within 1.17 times their covalent radii and 0.7 Å of both atoms' shortest: Pd–Sb 6.0 per nm² at 2.69–3.03 Å, Lu–Sb 12.8 per nm² at 2.90–3.51 Å, Lu–Ta 2.3 per nm² at 3.17–3.45 Å", "structure": {"cell_A": [[-9.18, -7.234, 0.0], [9.18, -7.234, 0.0], [0.0, 0.0, 38.4]], "symbols": "Sb Sb Ta Ta Sb Sb Sb Sb Ta Ta Sb Sb Sb Sb Ta Ta Sb Sb Sb Sb Ta Ta Sb Sb Sb Sb Ta Ta Sb Sb Sb Sb Ta Ta Sb Sb Sb Sb Ta Ta Sb Sb Sb Sb Ta Ta Sb Sb Sb Sb Ta Ta Sb Sb Sb Sb Ta Ta Sb Sb Sb Sb Ta Ta Sb Sb Sb Sb Ta Ta Sb Sb Sb Sb Ta Ta Sb Sb Sb Sb Ta Ta Sb Sb Sb Sb Ta Ta Sb Sb Lu Pd Lu Pd Lu Pd Lu Pd Lu Pd Lu Pd Lu Pd Lu Pd Lu Pd Lu Pd Lu Pd Lu Pd Lu Pd Lu Pd Lu Pd Lu Pd Lu Pd Lu Pd Lu Pd Lu Pd Lu Pd Lu Pd Lu Pd Lu Pd Lu Pd Lu Pd Lu Pd Lu Pd Lu Pd Lu Pd Lu Pd Lu Pd Lu Pd Lu Pd Lu Pd Lu Pd Lu Pd Lu Pd Lu Pd Lu Pd", "substrate_atoms": 90, "positions_from_the_learned_potential_A": [[3.67, -7.96, 6.67], [-5.51, -4.78, 6.92], [5.5, -9.91, 7.79], [-5.51, -7.08, 8.85], [-3.68, -5.0, 9.4], [3.67, -9.12, 9.82], [5.51, -7.26, 11.76], [-3.67, -4.15, 12.09], [3.67, -9.31, 12.72], [-3.67, -6.43, 13.87], [-5.51, -4.35, 14.51], [5.51, -8.48, 14.83], [-3.68, -6.65, 16.73], [3.73, -10.72, 17.13], [5.52, -8.67, 17.78], [-5.47, -5.78, 18.73], [-3.61, -3.77, 19.78], [3.57, -7.83, 19.76], [7.34, -7.96, 6.67], [-1.84, -4.78, 6.92], [-0.01, -2.67, 7.79], [-1.84, -7.08, 8.85], [-0.01, -5.0, 9.4], [-1.84, -1.88, 9.82], [-0.0, -0.03, 11.76], [-0.0, -4.15, 12.09], [-1.84, -2.08, 12.72], [0.0, -6.43, 13.87], [-1.84, -4.35, 14.51], [0.0, -1.25, 14.83], [-0.01, -6.64, 16.74], [-1.81, -3.49, 17.18], [-0.01, -1.42, 17.83], [-1.85, -5.83, 18.72], [-0.03, -3.86, 19.82], [7.32, -7.62, 19.85], [-7.35, -7.96, 6.67], [1.83, -4.78, 6.92], [-5.51, -9.91, 7.79], [1.83, -7.08, 8.85], [3.67, -5.0, 9.4], [1.83, -1.88, 9.82], [-5.51, -7.26, 11.76], [3.67, -4.15, 12.09], [1.84, -2.08, 12.72], [3.67, -6.43, 13.87], [1.84, -4.35, 14.51], [-5.51, -8.48, 14.83], [3.66, -6.61, 16.75], [1.82, -3.49, 17.22], [-5.52, -8.66, 17.82], [1.78, -5.84, 18.8], [3.68, -3.94, 19.82], [-7.33, -7.67, 19.9], [-0.01, -7.96, 6.67], [-0.0, -12.01, 6.92], [1.83, -9.91, 7.79], [-0.0, -14.31, 8.85], [1.83, -12.23, 9.4], [-0.0, -9.12, 9.82], [1.84, -7.26, 11.76], [1.84, -11.39, 12.09], [-0.0, -9.31, 12.72], [-7.34, -6.43, 13.87], [-0.0, -11.59, 14.51], [1.84, -8.48, 14.83], [-7.34, -6.64, 16.74], [0.02, -10.74, 17.13], [1.82, -8.7, 17.73], [0.06, -13.01, 18.78], [1.96, -10.95, 19.69], [-0.08, -7.84, 19.84], [-3.68, -7.96, 6.67], [5.5, -4.78, 6.92], [-1.84, -9.91, 7.79], [5.5, -7.08, 8.85], [-1.84, -12.23, 9.4], [-3.67, -9.12, 9.82], [-1.84, -7.26, 11.76], [-1.84, -11.39, 12.09], [-3.67, -9.31, 12.72], [7.34, -6.43, 13.87], [5.51, -4.35, 14.51], [-1.84, -8.48, 14.83], [7.35, -6.61, 16.75], [-3.72, -10.74, 17.18], [-1.85, -8.7, 17.75], [5.48, -5.81, 18.8], [-1.76, -11.04, 19.6], [-3.69, -7.72, 19.89], [1.66, -6.96, 31.73], [3.96, -5.16, 31.42], [2.24, -4.7, 29.26], [3.38, -7.41, 29.38], [1.66, -6.96, 26.93], [3.96, -5.15, 26.93], [2.35, -4.7, 24.6], [3.45, -7.46, 24.41], [1.79, -6.9, 22.07], [4.08, -5.18, 22.37], [2.81, -2.44, 31.73], [-4.07, -7.87, 31.42], [-5.79, -7.41, 29.26], [-4.65, -10.13, 29.38], [2.81, -2.44, 26.93], [-4.07, -7.86, 26.93], [-5.84, -7.34, 24.63], [-4.61, -10.05, 24.54], [2.85, -2.31, 22.15], [-4.02, -7.81, 22.55], [5.1, -7.87, 31.73], [7.4, -6.06, 31.42], [5.68, -5.6, 29.26], [6.83, -8.32, 29.38], [5.11, -7.86, 26.93], [7.4, -6.05, 26.93], [5.7, -5.62, 24.57], [6.82, -8.43, 24.48], [5.24, -8.02, 22.11], [7.35, -6.1, 22.34], [-2.93, -10.58, 31.73], [-0.63, -8.78, 31.42], [-2.35, -8.32, 29.26], [-1.21, -11.03, 29.38], [-2.93, -10.57, 26.93], [-0.63, -8.77, 26.93], [-2.28, -8.24, 24.62], [-1.27, -10.97, 24.43], [-3.06, -10.45, 22.12], [-0.56, -8.72, 22.43], [-1.78, -6.06, 31.73], [0.52, -4.25, 31.42], [-1.2, -3.8, 29.26], [-0.06, -6.51, 29.38], [-1.78, -6.05, 26.93], [0.52, -4.24, 26.93], [-1.18, -3.85, 24.59], [0.04, -6.47, 24.46], [-1.72, -5.96, 21.9], [0.62, -4.27, 22.47], [-0.63, -1.54, 31.73], [-7.52, -6.97, 31.42], [-0.06, -13.74, 29.26], [1.09, -1.99, 29.38], [-0.63, -1.53, 26.93], [-7.52, -6.96, 26.93], [-0.16, -13.74, 24.6], [1.1, -2.0, 24.51], [-0.53, -1.69, 22.08], [-7.64, -6.91, 22.5], [0.51, -11.48, 31.73], [2.81, -9.68, 31.42], [1.09, -9.22, 29.26], [2.24, -11.94, 29.38], [0.52, -11.48, 26.93], [2.81, -9.67, 26.93], [1.11, -9.22, 24.57], [2.13, -11.95, 24.42], [0.28, -11.46, 22.06], [2.7, -9.72, 22.33], [-5.22, -5.15, 31.73], [-2.93, -3.35, 31.42], [4.53, -10.13, 29.26], [-3.5, -5.61, 29.38], [-5.22, -5.15, 26.93], [-2.93, -3.34, 26.93], [4.46, -10.2, 24.57], [-3.51, -5.61, 24.47], [-5.36, -5.25, 21.93], [-3.03, -3.44, 22.46]], "relaxed_positions_A": [[3.67, -7.96, 6.67], [-5.51, -4.78, 6.92], [5.5, -9.91, 7.79], [-5.51, -7.08, 8.85], [-3.68, -5.0, 9.4], [3.67, -9.12, 9.82], [5.51, -7.26, 11.76], [-3.67, -4.15, 12.09], [3.67, -9.31, 12.72], [-3.67, -6.43, 13.87], [-5.51, -4.35, 14.51], [5.51, -8.48, 14.83], [-3.68, -6.67, 16.77], [3.71, -10.73, 17.17], [5.51, -8.66, 17.8], [-5.47, -5.79, 18.77], [-3.61, -3.8, 19.83], [3.58, -7.83, 19.8], [7.34, -7.96, 6.67], [-1.84, -4.78, 6.92], [-0.01, -2.67, 7.79], [-1.84, -7.08, 8.85], [-0.01, -5.0, 9.4], [-1.84, -1.88, 9.82], [0.0, -0.03, 11.76], [0.0, -4.15, 12.09], [-1.84, -2.08, 12.72], [0.0, -6.43, 13.87], [-1.84, -4.35, 14.51], [0.0, -1.25, 14.83], [-0.02, -6.66, 16.77], [-1.82, -3.49, 17.22], [-0.0, -1.42, 17.85], [-1.85, -5.84, 18.78], [-0.01, -3.9, 19.9], [7.3, -7.7, 19.84], [-7.35, -7.96, 6.67], [1.83, -4.78, 6.92], [-5.51, -9.91, 7.79], [1.83, -7.08, 8.85], [3.67, -5.0, 9.4], [1.83, -1.88, 9.82], [-5.51, -7.26, 11.76], [3.67, -4.15, 12.09], [1.84, -2.08, 12.72], [3.67, -6.43, 13.87], [1.84, -4.35, 14.51], [-5.51, -8.48, 14.83], [3.65, -6.62, 16.78], [1.81, -3.51, 17.25], [-5.52, -8.68, 17.85], [1.78, -5.86, 18.84], [3.67, -3.96, 19.88], [-7.32, -7.71, 19.91], [-0.01, -7.96, 6.67], [-0.0, -12.01, 6.92], [1.83, -9.91, 7.79], [-0.0, -14.31, 8.85], [1.83, -12.23, 9.4], [-0.0, -9.12, 9.82], [1.84, -7.26, 11.76], [1.84, -11.39, 12.09], [0.0, -9.31, 12.72], [-7.34, -6.43, 13.87], [0.0, -11.59, 14.51], [1.84, -8.48, 14.83], [-7.33, -6.64, 16.78], [0.01, -10.76, 17.18], [1.82, -8.7, 17.77], [0.05, -13.02, 18.87], [1.96, -10.97, 19.74], [-0.09, -7.83, 19.87], [-3.68, -7.96, 6.67], [5.5, -4.78, 6.92], [-1.84, -9.91, 7.79], [5.5, -7.08, 8.85], [-1.84, -12.23, 9.4], [-3.67, -9.12, 9.82], [-1.84, -7.26, 11.76], [-1.84, -11.39, 12.09], [-3.67, -9.31, 12.72], [7.34, -6.43, 13.87], [5.51, -4.35, 14.51], [-1.84, -8.48, 14.83], [7.35, -6.61, 16.79], [-3.71, -10.76, 17.22], [-1.85, -8.7, 17.8], [5.48, -5.82, 18.88], [-1.77, -11.08, 19.71], [-3.7, -7.73, 19.93], [1.66, -6.95, 31.79], [3.96, -5.15, 31.49], [2.24, -4.69, 29.32], [3.39, -7.4, 29.45], [1.66, -6.95, 26.99], [3.96, -5.14, 26.99], [2.35, -4.69, 24.67], [3.47, -7.43, 24.48], [1.82, -6.85, 22.14], [4.09, -5.14, 22.43], [2.81, -2.43, 31.79], [-4.07, -7.86, 31.49], [-5.79, -7.4, 29.32], [-4.65, -10.12, 29.45], [2.81, -2.43, 26.99], [-4.07, -7.85, 26.99], [-5.87, -7.34, 24.66], [-4.61, -10.02, 24.64], [2.84, -2.33, 22.22], [-4.01, -7.81, 22.6], [5.11, -7.86, 31.79], [7.4, -6.05, 31.49], [5.68, -5.59, 29.32], [6.83, -8.31, 29.45], [5.11, -7.85, 26.99], [7.4, -6.04, 26.99], [5.73, -5.61, 24.6], [6.8, -8.43, 24.57], [5.25, -7.97, 22.2], [7.41, -6.06, 22.23], [-2.93, -10.57, 31.79], [-0.63, -8.77, 31.49], [-2.35, -8.31, 29.32], [-1.2, -11.02, 29.45], [-2.92, -10.56, 26.99], [-0.63, -8.76, 26.99], [-2.28, -8.21, 24.67], [-1.24, -10.91, 24.55], [-3.03, -10.43, 22.24], [-0.54, -8.65, 22.5], [-1.78, -6.05, 31.79], [0.52, -4.24, 31.49], [-1.2, -3.79, 29.32], [-0.06, -6.5, 29.45], [-1.78, -6.04, 26.99], [0.52, -4.23, 26.99], [-1.21, -3.85, 24.65], [0.05, -6.45, 24.57], [-1.73, -5.93, 21.94], [0.6, -4.25, 22.55], [-0.63, -1.53, 31.79], [-7.52, -6.96, 31.49], [-0.05, -13.73, 29.32], [1.09, -1.98, 29.45], [-0.63, -1.52, 26.99], [-7.51, -6.95, 26.99], [-0.18, -13.73, 24.63], [1.08, -1.99, 24.6], [-0.56, -1.68, 22.17], [-7.73, -6.89, 22.48], [0.52, -11.47, 31.79], [2.81, -9.67, 31.49], [1.09, -9.21, 29.32], [2.24, -11.93, 29.45], [0.52, -11.47, 26.99], [2.81, -9.66, 26.99], [1.14, -9.19, 24.63], [2.12, -11.95, 24.48], [0.3, -11.4, 22.19], [2.76, -9.7, 22.37], [-5.22, -5.15, 31.79], [-2.93, -3.34, 31.49], [4.54, -10.12, 29.32], [-3.5, -5.6, 29.45], [-5.22, -5.14, 26.99], [-2.92, -3.33, 26.99], [4.44, -10.2, 24.6], [-3.53, -5.62, 24.59], [-5.42, -5.3, 21.94], [-3.08, -3.44, 22.51]], "largest_force_eV_per_A": 0.04}, "notes_on_the_results": {"warnings": ["TaSb₂ has few states at its Fermi level, which its faces, strain or doping can therefore move, and it's calculated without spin–orbit coupling."]}, "run_times": ["structure search with the learned potential PET-MAD and D3 (170 atoms): 175 s on 16 vCPUs (AMD EPYC).", "r²SCAN+rVV10 relaxation of a slab in our DFT code, 2 runs (80 to 170 atoms): 322 to 5,306 s each on 16 vCPUs (AMD EPYC).", "r²SCAN+rVV10 single point of a slab in our DFT code (170 atoms): 2,291 s on 60 vCPUs (Intel Xeon).", "r²SCAN+rVV10 relaxation of a slab in our DFT code (90 atoms): 165 s on 16 vCPUs (AMD EPYC).", "r²SCAN+rVV10 single point of a slab in our DFT code (90 atoms): 219 s on 16 vCPUs (Intel Xeon).", "r²SCAN+rVV10 single point of a slab in our DFT code (80 atoms): 425 s on 16 vCPUs (AMD EPYC)."]}